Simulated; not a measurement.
{"formula": "Hf3Mo2Ag", "space_group": "P4/mmm", "property": "Bader charges", "method": {"name": "r²SCAN, with Bader's analysis of the density", "program": "our DFT code", "known_error": "In our tests on over 100 crystals, our DFT code's and VASP's mean charges of an element differed by 0.01 e in the median, and by about 0.3 e at most, in perchlorates, where our DFT code's match a calculation with all the electrons."}, "notes": ["A Bader charge is not an oxidation state: in a salt it's usually smaller, and in an alloy it also counts how the atoms share the space.", "Our own script averages the atoms' charges, and gives any maximum of the density on a bond between two like atoms of a non-metal or metalloid to those atoms.", "Electrons between the atoms, as in an electride, count as an atom's unless the density has a maximum there.", "The values leave out spin–orbit coupling."], "structure": {"cell": {"a": 3.353, "c": 9.992}, "sites": [["Hf", "1a", 0, 0, 0], ["Hf", "2g", 0, 0, 0.3165], ["Mo", "2h", 0.5, 0.5, 0.1683], ["Ag", "1d", 0.5, 0.5, 0.5]], "relaxed_in": "r²SCAN", "starting_structure": "a calculated one from the Alexandria database"}, "values": {"mean_charges_e": {"Hf": 1.13, "Mo": -1.15, "Ag": -1.1}, "mean_basin_volumes_Å3": {"Hf": 15.4, "Mo": 21.7, "Ag": 22.9}}, "ground_state": {"method": "r²SCAN", "program": "our DFT code", "energy_above_hull_meV_per_atom": 87, "magnetic_order": "none"}, "run_times": {"this_property": ["Our DFT code, r²SCAN single point with Bader charges (6 atoms, 768 k-points): 41 s on 4 vCPUs (Intel Xeon)."]}}